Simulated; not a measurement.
{"formula": "GeTe", "space_group": "R3m", "property": "a dopant's or impurity's charge states, levels and formation energy", "of": {"defect": "interstitial Ag"}, "series": ["Guests between the atoms in GeTe (R3m)", "Ag between the atoms in different crystals"], "results": {"r²SCAN+rVV10": {"method": {"name": "r²SCAN+rVV10 supercell at one k-point, searched from several starting structures in PBEsol, corrected for its size, and set against HSE06's band edges, with the energies of the states that are stable or nearly so from a larger supercell of 100 atoms at four k-points", "program": "VASP 6.6.1 for the supercells and the alignment of the band edges, and our DFT code for the host's permittivities, gap in HSE06 and competing phases, with our own scripts for the search, the relaxations and the size correction", "known_error": "As it's run here, against 10 measured levels of interstitials (all in Si or Ge), this method was 0.08 eV off on average, or 7% of the gap (18% at worst), where guessing mid-gap is 27% off. Any that it didn't find in the gap (2) count as at its edge. That passed our mark. As it's run here, against 33 measured levels of 4d and 5d metals on a site (21 in Si or Ge), this method was 0.18 eV off on average, or 14% of the gap (35% at worst), and mostly too high, where guessing mid-gap is 26% off. Any that it didn't find in the gap (5) count as at its edge. That passed our mark. For impurities of all sorts it missed our pass mark in Ge, since it lacked over a fifth of the levels and it often mistook the change from one guest to another: 29 levels were 24% of the gap off on average, and mostly too high. The tests of the method as it's run here weren't blind: the calculation, and our rules for which values count, were refined after results on those cases had been seen, though nothing was fitted to them. Formation energies were checked only for 8 interstitial 3d metals in Si, and were 0.43 eV (16%) from measured ones on average, and mostly too low.", "formation_energies": "They are VASP's, all lowered by 0.01 eV, which is our DFT code's difference from it on single points at a charge of +1, each with its own elements. That is because VASP's PAW files here are lighter."}, "values": {"host_band_gap_in_HSE06_eV": 0.72, "stable_charges": [1, -1], "transition_levels": [{"charges": "+1/-1", "above_valence_band_eV": 0.55, "below_conduction_band_eV": 0.17}], "formation_energy_with_fermi_level_at_valence_band_top_eV": {"+1": 1.29, "-1": 2.38}, "formation_energy_with_fermi_level_in_mid_gap_eV": 1.65, "growth_for_these_energies": {"favours_the_defect": "most", "chemical_potentials_from_elements_at_0_K_eV": {"Ag": -0.08}, "in_equilibrium_with": ["elemental Ge", "solid Ag₂Te from the Materials Project"]}}, "bader_charges": {"method": "Bader's partition of r²SCAN+rVV10's density in our DFT code, on VASP's structures and spins, in units of e. They are usually much smaller than formal charges.", "by_the_cell's_charge": {"+1": {"guest": 0.1, "nearest_neighbours": [{"element": "Ge", "count": 4, "mean_charge": 0.38, "in_the_perfect_crystal": 0.39}, {"element": "Te", "count": 4, "mean_charge": -0.36, "in_the_perfect_crystal": -0.39}]}, "−1": {"guest": 0.03, "nearest_neighbours": [{"element": "Ge", "count": 1, "mean_charge": 0.16, "in_the_perfect_crystal": 0.39}, {"element": "Te", "count": 3, "mean_charge": -0.39, "in_the_perfect_crystal": -0.39}]}}}, "second_code": {"method": "Our DFT code repeated the stable states in r²SCAN+rVV10 as single points on VASP's structures and spins, with its own PAW files and its own energies of the elements. It then searched each for a lower electronic state, with the spin free and the atoms held. The structures, the band edges, any change in a larger supercell and any hydrogen-like estimate are taken from the first calculation, so those aren't checked.", "levels_above_valence_band": {"(+1/−1)": {"VASP_eV": 0.55, "dft_eV": 0.54, "difference_as_percent_of_the_gap": -0.4}}, "formation_energy_from_the_elements_in_mid_gap": {"VASP_eV": 1.58, "dft_eV": 1.57, "difference_as_percent": -0.8}, "search_by_charge": {"+1": "It found no state more than 0.05 eV lower.", "−1": "It found no state more than 0.05 eV lower."}}}, "HSE06": {"method": {"name": "HSE06 supercell at one k-point, with the atoms relaxed from where r²SCAN+rVV10 left them after a search in PBEsol, and corrected for its size, with r²SCAN+rVV10's changes of energy in a larger supercell of 100 atoms at four k-points", "program": "Our DFT code, after the semilocal runs in VASP 6.6.1, with our own scripts for the search, the relaxations and the size correction", "known_error": "As it's run here, against 9 measured levels of interstitials (all in Si or Ge), this method was 0.13 eV off on average, or 12% of the gap (28% at worst), where guessing mid-gap is 26% off. Any that it didn't find in the gap (2) count as at its edge. That missed our pass mark, since it lacked over a fifth of the levels. It gave no value for 1 more. As it's run here, against 33 measured levels of 4d and 5d metals on a site (21 in Si or Ge), this method was 0.12 eV off on average, or 10% of the gap (32% at worst), and mostly too high, where guessing mid-gap is 26% off. Any that it didn't find in the gap (6) count as at its edge. That passed our mark. For impurities of all sorts it missed our pass mark in Ge, since it lacked over a fifth of the levels and it often mistook the change from one guest to another: 30 levels were 24% of the gap off on average, and mostly too high. The tests of the method as it's run here weren't blind: the calculation, and our rules for which values count, were refined after results on those cases had been seen, though nothing was fitted to them."}, "values": {"host_band_gap_eV": 0.72, "stable_charges": [1, -1], "transition_levels": [{"charges": "+1/-1", "above_valence_band_eV": 0.52, "below_conduction_band_eV": 0.2}]}}, "DD-RSH-CAM": {"method": {"name": "DD-RSH-CAM supercell at one k-point, with the atoms relaxed from where r²SCAN+rVV10 left them after a search in PBEsol, and corrected for its size, with r²SCAN+rVV10's changes of energy in a larger supercell of 100 atoms at four k-points", "program": "Our DFT code, after the semilocal runs in VASP 6.6.1, with our own scripts for the search, the relaxations and the size correction", "known_error": "As it's run here, against 9 measured levels of interstitials (all in Si or Ge), this method was 0.23 eV off on average, or 20% of the gap (54% at worst), and mostly too high, where guessing mid-gap is 26% off. Any that it didn't find in the gap (2) count as at its edge. That missed our pass mark, since it lacked over a fifth of the levels. It gave no value for 1 more. As it's run here, against 31 measured levels of 4d and 5d metals on a site (21 in Si or Ge), this method was 0.17 eV off on average, or 13% of the gap (32% at worst), and mostly too high, where guessing mid-gap is 25% off. Any that it didn't find in the gap (6) count as at its edge. That passed our mark. It gave no value for 2 more. For impurities of all sorts it missed our pass mark in Ge, since it lacked over a fifth of the levels and it often mistook the change from one guest to another: 30 levels were 23% of the gap off on average, and mostly too high. The tests of the method as it's run here weren't blind: the calculation, and our rules for which values count, were refined after results on those cases had been seen, though nothing was fitted to them."}, "values": {"host_band_gap_eV": 0.54, "stable_charges": [1, -1], "further_charges_may_be_stable": true, "transition_levels": [{"charges": "+1/-1", "above_valence_band_eV": 0.44, "below_conduction_band_eV": 0.1}]}}}, "agreement": "The functionals r²SCAN+rVV10, HSE06 and DD-RSH-CAM agree that this defect can turn positive (a donor level) or negative (an acceptor level), and that it is stable at a charge of +1 and −1. A level counts here however deep it is, and needn't dope the crystal. Further charges may be stable in DD-RSH-CAM. The one level that can be compared is (+1/−1): r²SCAN+rVV10, HSE06 and DD-RSH-CAM put it 76%, 72% and 81% of the way up their gaps, and differ by 9% of the gap. These results aren't independent: the hybrids start from r²SCAN+rVV10's structures and spins, or from each other's, and try no other charge, and r²SCAN+rVV10 takes HSE06's band edges.", "formation_energy_from_the_elements_in_mid_gap": {"about": "The guest comes from its element at 0 K, and any atom that it replaces returns to its own, so no compound limits their chemical potentials. The Fermi level is in the middle of HSE06's gap, and each method has its own lowest charge there. The elements have r²SCAN's structures and magnetic orders in each method, but for weak moments and moves worth under 0.05 eV, and any change that r²SCAN found in a larger supercell is added in each. Unless it's noted otherwise, the r²SCAN and rev-vdW-DF2 values are VASP's, shifted by our DFT code's difference from it on single points in r²SCAN. The HSE06 value comes from the same code and supercells as its levels, with no dispersion forces. The rev-vdW-DF2 value comes from single points in VASP on r²SCAN's structures and spins, at each charge within 0.5 eV of the lowest in r²SCAN. HSE06's and rev-vdW-DF2's formation energies haven't been checked against measurements.", "r²SCAN+rVV10": {"program": "VASP, shifted towards our DFT code", "charge": 1, "energy_eV": 1.57}, "HSE06": {"program": "our DFT code", "charge": 1, "energy_eV": 1.52, "by_charge_with_fermi_level_at_valence_band_top_eV": {"+1": 1.16, "−1": 2.21}}, "rev-vdW-DF2": {"program": "VASP, shifted towards our DFT code", "charge": 1, "energy_eV": 1.51}, "agreement": {"on_the_sign": "they agree", "spread_eV": 0.06, "spread_as_percent_of_the_mean_size": 4}}, "explaining_quantities": {"about": "These are for the first supercell, and the charges that came out stable, except those whose energy is only an estimate. Each functional relaxes from the last one's structure, and stops once it's predicted to gain under 8 meV more (16 in r²SCAN, after its first step), so distances may be a few hundredths of an Å off its own minimum, or still the last one's. One k-point can split bonds that should be equal, by as much as 6% for a soft centre in a narrow gap, and so a splitting of that size doesn't show a real distortion. A guest's move off its site may be false too. Orbitals are Kohn–Sham ones at the supercell's one k-point, which misses the band edges, and count from that functional's own valence-band top with no correction for the cell's charge, so they aren't transition levels. The nearest atoms needn't all be bonded.", "host_band_edges_on_r²SCAN+rVV10's_structure_with_the_mean_potentials_aligned": {"r²SCAN+rVV10": {"valence_band_top_eV": 0.0, "conduction_band_bottom_eV": 0.52}, "HSE06": {"valence_band_top_eV": -0.11, "conduction_band_bottom_eV": 0.61}}, "host_static_permittivity_in_r²SCAN_principal_values": [39.2, 105.8, 105.8], "r²SCAN+rVV10": {"moments_and_shares": "within VASP's atomic spheres", "by_charge": {"+1": {"no_atom_moved_in_this_functional": true, "nearest_atoms_Å": {"Te": [2.78, 2.79, 2.84, 2.85], "Ge": [2.79, 2.8, 2.83, 2.86]}, "largest_move_of_a_host_atom_Å": 0.28, "the_cell's_moment_μB": 0, "highest_filled_orbital": {"eV": -0.38, "percent_on_the_guest": 3}, "lowest_empty_orbital": {"eV": 0.7, "percent_on_the_guest": 3}}, "-1": {"nearest_atoms_Å": {"Ge": [2.49], "Te": [2.72, 2.74, 2.79]}, "largest_move_of_a_host_atom_Å": 1.31, "the_cell's_moment_μB": 0, "highest_filled_orbital": {"eV": -0.19, "percent_on_the_guest": 8}, "lowest_empty_orbital": {"eV": 0.75, "percent_on_the_guest": 0}}}}, "HSE06": {"moments_and_shares": "Hirshfeld's and Voronoi's, in our DFT code", "by_charge": {"+1": {"nearest_atoms_Å": {"Te": [2.79, 2.79, 2.85, 2.85], "Ge": [2.81, 2.81, 2.85, 2.86]}, "largest_move_of_a_host_atom_Å": 0.28, "the_cell's_moment_μB": 0, "highest_filled_orbital": {"eV": -0.44, "percent_on_the_guest": 2}, "lowest_empty_orbital": {"eV": 0.94, "percent_on_the_guest": 2}}, "-1": {"nearest_atoms_Å": {"Ge": [2.51], "Te": [2.72, 2.77, 2.81]}, "largest_move_of_a_host_atom_Å": 1.33, "the_cell's_moment_μB": 0, "highest_filled_orbital": {"eV": -0.28, "percent_on_the_guest": 6}, "lowest_empty_orbital": {"eV": 1.02, "percent_on_the_guest": 1}}}}, "DD-RSH-CAM": {"moments_and_shares": "Hirshfeld's and Voronoi's, in our DFT code", "by_charge": {"+1": {"nearest_atoms_Å": {"Te": [2.8, 2.81, 2.86, 2.87], "Ge": [2.81, 2.81, 2.85, 2.88]}, "largest_move_of_a_host_atom_Å": 0.29, "the_cell's_moment_μB": 0, "highest_filled_orbital": {"eV": -0.43, "percent_on_the_guest": 2}, "lowest_empty_orbital": {"eV": 0.75, "percent_on_the_guest": 2}}, "-1": {"nearest_atoms_Å": {"Ge": [2.52], "Te": [2.73, 2.78, 2.82]}, "largest_move_of_a_host_atom_Å": 1.34, "the_cell's_moment_μB": 0, "highest_filled_orbital": {"eV": -0.25, "percent_on_the_guest": 6}, "lowest_empty_orbital": {"eV": 0.77, "percent_on_the_guest": 0}}}}}, "structure": {"host": {"relaxed_in": "r²SCAN+rVV10", "relaxed_by": "our DFT code", "cell": {"a": 4.171, "c": 10.808}, "sites": [["Ge", "3a", 0, 0, 0], ["Te", "3a", 0, 0, 0.4678]], "starting_structure": "a calculated one from the Materials Project"}, "defect_in_r²SCAN+rVV10": {"supercell_vectors_Å": [[0.0, 0.0, -10.808], [10.428, 6.021, -3.603], [0.0, -12.042, -3.603]], "the_16_nearest_atoms_from_the_guest_by_charge_Å": {"+1": [["Te", 0.13, 0.07, 2.78], ["Ge", -2.22, 1.31, 1.07], ["Te", -2.15, -1.24, -1.29], ["Ge", 0.04, -2.58, 1.07], ["Ge", 2.24, 1.29, 1.16], ["Te", 2.26, -1.23, -1.21], ["Te", 0.06, 2.58, -1.2], ["Ge", -0.01, -0.02, -2.86], ["Te", -2.04, -3.58, 2.55], ["Te", -4.13, 0.02, 2.55], ["Te", -4.1, 2.44, -1.09], ["Te", 0.07, -4.77, -1.09], ["Ge", -4.16, -2.41, 0.99], ["Te", -1.99, 3.68, 2.56], ["Te", 2.19, -3.56, 2.56], ["Ge", 0.03, 4.81, 0.96]], "-1": [["Ge", -2.22, 0.99, 0.54], ["Te", 1.2, -0.79, 2.31], ["Te", 1.1, 1.83, -1.72], ["Te", -1.03, -1.97, -1.68], ["Ge", 3.13, 0.43, 0.71], ["Ge", 1.08, -0.7, -3.14], ["Ge", 1.16, -3.18, 0.65], ["Te", -1.09, 2.94, 2.17], ["Te", 3.15, -1.87, -1.55], ["Te", -2.97, 1.86, -1.95], ["Te", -3.21, -0.91, 2.46], ["Ge", 1.2, 4.15, 0.43], ["Ge", -3.04, -0.7, -3.2], ["Ge", -3.12, -3.14, 0.66], ["Ge", 1.13, 1.75, 4.08], ["Ge", -0.91, 3.0, -3.35]]}}}, "notes": {"on all the methods": ["Charges from +3 to −1 were calculated, in a supercell of 50 atoms whose images lie 10.8 Å apart. There, at one mean-value k-point, away from Γ, VASP relaxed 51 defect structures with PBEsol, and then, with r²SCAN+rVV10, the best at each charge that the defect held. A relaxation stops, often at its first step in the second functional, once it is predicted to gain under 4 meV more in the first or 8 meV in the second (16 after its first step), and that gain is counted. One that runs out of steps may have up to 50 meV left. The size correction (after Kumagai and Oba) uses a static permittivity of 39 to 106 by axis. Of the structures in PBEsol, 36 began from random places, at charges of +1, 0 and −1, and five of these came to no usable end. Where PBEsol left other forms near the best there, the lowest few were relaxed in r²SCAN+rVV10 too. Last, three in PBEsol began from the best structure of a nearby charge. That stage, with its finds carried to nearby charges, lowered the first supercell's own state by 0.62 eV at −1. Since the first supercell's size can decide between close structures, one more of them, at a charge of +1, was relaxed in r²SCAN+rVV10 in a larger one too. No clearly lower state came of that.", "Only its likeliest places and some random ones were calculated, so a lower one may have been missed.", "A guest that takes a host atom's site, and leaves that atom between the others, can count as this defect too, but the search often misses such forms. The values aren't compared with those of the two as separate defects, which may cost less.", "Only the nearest neighbours are listed, so longer bonds may be left out.", "Every value leaves out spin–orbit coupling, which in r²SCAN+rVV10 narrows the host's gap by 0.10 eV (20%).", "The host was relaxed with its symmetry kept. On a coarser k-mesh that both codes took, VASP's gap with the supercell's PAW files differs from our DFT code's in HSE06 by −0.020 eV (−2.7%), and in DD-RSH-CAM by +0.030 eV (+5.5%).", "DD-RSH-CAM's share of exact exchange comes from the electronic permittivity in r²SCAN, and wasn't made self-consistent. Fitted to the screening in the random-phase approximation on r²SCAN's bands, its inverse range is 1.21 Å⁻¹.", "The search can still miss a lower structure. In 91 settled defects of a random sample, twelve further random starting structures at each charge that they held lowered the least energy at some Fermi level by over 0.1 eV in 11, in r²SCAN's first supercell. The median of those falls was 0.4 eV (17% of the gap), and the largest 1.9 eV. Counting unstable charges too, 27 of 424 states fell by over 0.1 eV. This record's values include no such further random structures.", "To scale any error here, 0.1 eV is 14% of this crystal's gap in HSE06. The tests and other runs of ours that the methods' notes cite mostly used earlier builds of the programs."], "on r²SCAN+rVV10": ["Aligned by the mean electrostatic potential, HSE06's valence-band top lies 0.11 eV below r²SCAN+rVV10's, and its conduction-band bottom 0.09 eV above r²SCAN+rVV10's, whose gap is 0.52 eV with the supercell's settings. Unless it is said below, a deep level stays put while those edges move, so its depth changes by that edge's shift.", "With r²SCAN+rVV10, VASP also relaxed the states that are stable or nearly so in a larger supercell, of 100 atoms whose images lie 14.0 Å apart, and corrected them likewise. That changed their energies by +0.05 eV at +1, +0.11 eV at 0 and +0.11 eV at −1. In that cell they and the perfect crystal were last relaxed with four k-points in place of one, which by itself changed their energies by up to 0.13 eV, except that a state with a trapped or a widely spread carrier kept one, and takes that change from a state without it. One k-point had distorted the perfect crystal there, by 0.06 Å (root mean square), which the four undid. The first supercell keeps such a distortion, of 0.04 Å in r²SCAN+rVV10, so its structures are less sure. The results include those changes, while the structures are the first cell's. Any other charge takes the change of the nearest one that was repeated. Counting from the valence-band top, the first cell alone gave (+1/−1) at 0.51 eV.", "The level (+1/−1) takes more than one electron at once (negative U), and there the charge 0 lies 0.17 eV higher by a hydrogen-like estimate.", "At a charge of +1, it has 4 Te at 2.78 to 2.85 Å and 4 Ge at 2.79 to 2.86 Å. At a charge of −1, it has 1 Ge at 2.49 Å and 3 Te at 2.72 to 2.79 Å, and one Ge atom has moved 1.3 Å away from it.", "From its element at 0 K, whatever else that would form, it costs 0.08 eV less.", "Where Ag has a partly filled d or f shell, its levels are less sure, since r²SCAN misplaces such a shell.", "The chemical potentials rest on energies at 0 K in r²SCAN+rVV10, by our DFT code, of the elements, the host and any competing phases, each relaxed within its symmetry and searched for lower magnetic states in small cells. Those phases were picked from lists of known and predicted crystals by earlier calculations and learned potentials' estimates, so one may have been missed. Unmeasured cells that seem to be only the host with a little of the guest weren't counted."], "on HSE06": ["Our DFT code then relaxed the perfect cell and three of the defect's structures in HSE06, on the same lattice but without dispersion forces. The perfect cell's atoms moved by up to 0.01 Å, which gained 0.01 eV, and the defect's structures were given the same moves beforehand. The valence-band top and the gap of 0.72 eV are HSE06's by our DFT code for the crystal's own cell, whose atoms were relaxed likewise, but on a k-mesh and with its symmetry kept. That hardly changed the gap.", "At each structure's end our DFT code searched for a lower electronic state, with the net spin free. The atoms were held in that search, so it can miss a state that is lower only once they have moved. For the states that count it found none more than 0.03 eV lower.", "With r²SCAN+rVV10, VASP also relaxed the states that are stable or nearly so in a larger supercell, of 100 atoms whose images lie 14.0 Å apart, and corrected them likewise. That changed their energies by +0.05 eV at +1, +0.11 eV at 0 and +0.11 eV at −1. In that cell they and the perfect crystal were last relaxed with four k-points in place of one, which by itself changed their energies by up to 0.13 eV, except that a state with a trapped or a widely spread carrier kept one, and takes that change from a state without it. One k-point had distorted the perfect crystal there, by 0.06 Å (root mean square), which the four undid. The first supercell keeps such a distortion, of 0.04 Å in r²SCAN+rVV10, so its structures are less sure. HSE06 wasn't run in that cell, and its energies at those charges are given the same changes. Any other charge takes the change of the nearest one that was repeated.", "As the Fermi level rises through the gap, the defect's charge goes from +1 to −1. (+1/−1) lies 0.52 eV above the valence-band top and 0.20 eV below the conduction-band bottom. It takes more than one electron at once (negative U), and there the charge 0 lies 0.19 eV higher by a hydrogen-like estimate.", "Counting from the valence-band top, the study from r²SCAN+rVV10's energies, in the same gap, has (+1/−1) at 0.55 eV.", "At a charge of +1, it has 4 Te at 2.79 to 2.85 Å and 4 Ge at 2.81 to 2.86 Å. At a charge of −1, it has 1 Ge at 2.51 Å and 3 Te at 2.72 to 2.81 Å, and one Ge atom has moved 1.3 Å away from it.", "The defect's own relaxation in HSE06 gained 0.02 eV at +1, 0.03 eV at 0 and 0.03 eV at −1.", "Where Ag has a partly filled d or f shell, its levels are less sure, since its starting structures and spins come from semilocal functionals, and a hybrid too can misplace such a shell."], "on DD-RSH-CAM": ["Our DFT code then relaxed the perfect cell and three of the defect's structures in DD-RSH-CAM, on the same lattice but without dispersion forces. The perfect cell's atoms moved by up to 0.01 Å, which gained 0.01 eV, and the defect's structures were given the same moves beforehand. The valence-band top and the gap of 0.54 eV are DD-RSH-CAM's by our DFT code for the crystal's own cell, whose atoms were relaxed likewise, but on a k-mesh and with its symmetry kept. That narrowed the gap by 0.01 eV. DD-RSH-CAM's share of exact exchange falls from 100% at short range to 3% at long range, which is the inverse of the crystal's electronic permittivity, and is half way between at 0.4 Å.", "At each structure's end our DFT code searched for a lower electronic state, with the net spin free. The atoms were held in that search, so it can miss a state that is lower only once they have moved. For the states that count it found none more than 0.03 eV lower.", "With r²SCAN+rVV10, VASP also relaxed the states that are stable or nearly so in a larger supercell, of 100 atoms whose images lie 14.0 Å apart, and corrected them likewise. That changed their energies by +0.05 eV at +1, +0.11 eV at 0 and +0.11 eV at −1. In that cell they and the perfect crystal were last relaxed with four k-points in place of one, which by itself changed their energies by up to 0.13 eV, except that a state with a trapped or a widely spread carrier kept one, and takes that change from a state without it. One k-point had distorted the perfect crystal there, by 0.06 Å (root mean square), which the four undid. The first supercell keeps such a distortion, of 0.04 Å in r²SCAN+rVV10, so its structures are less sure. DD-RSH-CAM wasn't run in that cell, and its energies at those charges are given the same changes. Any other charge takes the change of the nearest one that was repeated.", "As the Fermi level rises through the gap, the defect's charge goes from +1 to −1. (+1/−1) lies 0.44 eV above the valence-band top and 0.10 eV below the conduction-band bottom. It takes more than one electron at once, but there the charge 0 lies 0.10 eV higher by a hydrogen-like estimate, so near that a negative U isn't shown.", "Counting from the valence-band top, the study from r²SCAN+rVV10's energies, in HSE06's gap of 0.7 eV, has (+1/−1) at 0.55 eV. That puts (+1/−1) 0.17 eV below HSE06's conduction-band bottom.", "At a charge of +1, it has 4 Te at 2.80 to 2.87 Å and 4 Ge at 2.81 to 2.88 Å. At a charge of −1, it has 1 Ge at 2.52 Å and 3 Te at 2.73 to 2.82 Å, and one Ge atom has moved 1.3 Å away from it.", "The defect's own relaxation in DD-RSH-CAM gained 0.01 eV at +1, 0.01 eV at 0 and 0.02 eV at −1.", "Where Ag has a partly filled d or f shell, its levels are less sure, since its starting structures and spins come from semilocal functionals, and a hybrid too can misplace such a shell.", "The level (+1/−1) lies so near the conduction-band bottom that the charge −1 may not be stable."]}, "run_times": ["HSE06 single point, with a search for lower states, in our DFT code (50 atoms): 11 s on one H200.", "HSE06 relaxation, with a search for lower states, in our DFT code, 4 runs (50 to 51 atoms): 13 to 23 s each on one H200.", "HSE06 band edges of the host in our DFT code, 2 runs (2 atoms): 5 to 11 s each on 16 vCPUs (AMD EPYC, Intel Xeon).", "HSE06 relaxation of the host's own cell in our DFT code (2 atoms): 12 s on 8 vCPUs (AMD EPYC).", "DD-RSH-CAM single point, with a search for lower states, in our DFT code (50 atoms): 24 s on one H200.", "DD-RSH-CAM relaxation, with a search for lower states, in our DFT code, 4 runs (50 to 51 atoms): 16 to 44 s each on one H200.", "DD-RSH-CAM band edges of the host in our DFT code, 2 runs (2 atoms): 7 to 8 s each on 16 vCPUs (AMD EPYC).", "DD-RSH-CAM relaxation of the host's own cell in our DFT code (2 atoms): 9 s on 8 vCPUs (AMD EPYC).", "HSE06 single point of a reference in our DFT code (1 atoms): 9 s on 8 vCPUs (AMD EPYC).", "r²SCAN+rVV10 single point, with a search for lower states, in our DFT code, 3 runs (50 to 51 atoms): 39 to 59 s each on 8 vCPUs (AMD EPYC).", "r²SCAN+rVV10 single point of a reference in our DFT code (1 atoms): 4 s on 8 vCPUs (AMD EPYC)."]}